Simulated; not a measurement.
{"formula": "V12Sn3Si", "space_group": "Pmmm", "property": "Bader charges", "method": {"name": "r²SCAN, with Bader's analysis of the density", "program": "our DFT code", "known_error": "In our tests on over 100 crystals, our DFT code's and VASP's mean charges of an element differed by 0.01 e in the median, and by about 0.3 e at most, in perchlorates, where our DFT code's match a calculation with all the electrons."}, "notes": ["A Bader charge is not an oxidation state: in a salt it's usually smaller, and in an alloy it also counts how the atoms share the space.", "Our own script averages the atoms' charges, and gives any maximum of the density on a bond between two like atoms of a non-metal or metalloid to those atoms.", "Electrons between the atoms, as in an electride, count as an atom's unless the density has a maximum there.", "The values leave out spin–orbit coupling.", "The remaining notes are on the crystal's structure and ground state.", "r²SCAN can give a metal moments that are too large, or that the real one lacks, and can choose the wrong order."], "values": {"mean_charges_e": {"V": 0.43, "Sn": -1.25, "Si": -1.39}, "mean_basin_volumes_Å3": {"V": 12.5, "Sn": 22.2, "Si": 18.2}}, "structure": {"cell": {"a": 4.893, "b": 4.91, "c": 9.78}, "sites": [["V", "2i", 0.2497, 0, 0], ["V", "2j", 0.2693, 0, 0.5], ["V", "2r", 0, 0.5, 0.128], ["V", "2r", 0, 0.5, 0.3826], ["V", "4v", 0.5, 0.2578, 0.2659], ["Sn", "1f", 0.5, 0.5, 0], ["Sn", "2q", 0, 0, 0.2529], ["Si", "1h", 0.5, 0.5, 0.5]], "relaxed_in": "r²SCAN", "starting_structure": "a calculated one, made by putting other elements into a structure from the Materials Project or the Crystallography Open Database and relaxing it with the learned potential PET-OMat"}, "ground_state": {"method": "r²SCAN", "program": "our DFT code", "energy_above_hull_meV_per_atom": 34, "magnetic_order": "antiferromagnetic"}, "run_times": {"this_property": ["Our DFT code, r²SCAN single point with Bader charges (32 atoms, 192 k-points, spin-polarised): 4.4 min on 16 vCPUs (AMD EPYC)."]}}